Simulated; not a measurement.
{"formula": "Ba6N3Br2Cl", "space_group": "C2/m", "property": "effective masses", "method": {"name": "r²SCAN+rVV10 without spin–orbit coupling or phonons, as the bare bands' conductivity masses, averaged over each edge's carriers at 300 K", "program": "The DFT code and BoltzTraP2 26.3.1", "known_error": "In our tests against HSE06 with spin–orbit coupling, r²SCAN's mean masses were 8% off for the electrons of 12 semiconductors and 13% off for the holes of nine, which were mostly too light."}, "notes": ["A carrier's mass is the harmonic mean over directions.", "The distance to the next band is the least at one k-point, among the states within 0.1 eV of the edge.", "Coordinates of k are in the reciprocal axes of the conventional cell.", "The remaining notes are on the crystal's structure and ground state.", "The gap in r²SCAN+rVV10 is typically 20 to 30% too narrow, by our tests."], "structure": {"cell": {"a": 19.56, "b": 4.099, "c": 9.105, "beta": 111.48}, "sites": [["Ba", "4i", 0.1515, 0, 0.1199], ["Ba", "4i", 0.1797, 0, 0.5484], ["Ba", "4i", 0.4866, 0, 0.7806], ["N", "2a", 0, 0, 0], ["N", "4i", 0.3346, 0, 0.6645], ["Br", "4i", 0.333, 0, 0.1654], ["Cl", "2c", 0, 0, 0.5]], "relaxed_in": "r²SCAN+rVV10", "starting_structure": "a calculated one from the Alexandria database"}, "values": {"electron_mass_mₑ": 0.57, "electron_masses_by_direction_mₑ": {"along b": 0.53, "at 30° from [101]": 0.54, "at 12° from [10−1]": 0.65}, "electron_density_of_states_mass_mₑ": 1.3, "effective_density_of_conduction_states_at_300_K_per_cm3": 3.6e+19, "conduction_bottom_at": "zone-boundary point k = (1, 0, 0)", "distance_to_the_next_conduction_band_eV": 0.4, "hole_mass_mₑ": 2.1, "hole_masses_by_direction_mₑ": {"along b": 1.8, "at 29° from [101]": 1.9, "at 13° from [10−1]": 2.8}, "hole_density_of_states_mass_mₑ": 5.0, "effective_density_of_valence_states_at_300_K_per_cm3": 2.8e+20, "valence_top_at": "zone-boundary point k = (0.5, 0.5, 0)", "distance_to_the_next_valence_band_eV": 0.0}, "ground_state": {"method": "r²SCAN+rVV10", "program": "dft", "energy_above_hull_meV_per_atom": 3, "magnetic_order": "none"}, "notes_on_the_results": {"notes": ["The valence band comes within 0.02 eV of its top at the zone-boundary point k = (1, 0, 0) too."]}, "run_times": {"this_property": ["r²SCAN+rVV10 single point with band energies, 6 runs (12 atoms, 36 k-points): from 9 s (bands at 50 k-points) to 27 s (bands at 275 k-points) on 16 vCPUs (Intel Xeon), summing to 1.9 min.", "r²SCAN+rVV10 single point with band energies (12 atoms, 36 k-points, bands at 1 k-point): 11 s on 4 vCPUs (Intel Xeon).", "BoltzTraP2, band interpolation and Boltzmann transport (12 atoms, 9 bands, 775 irreducible k-points): 39 s on 4 vCPUs (AMD EPYC).", "Together these used 35 vCPU-minutes."]}}